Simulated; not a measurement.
{"material": "amorphous Al₅₂Si₃₅Hf₁₃ oxide", "nominal_atomic_percent": {"Al": 18.98, "Hf": 4.74, "O": 63.5, "Si": 12.77}, "how_its_cells_were_made": "The learned potential PET-MAD-S 1.6 cooled 6 melts of about 100 atoms (starting temperature 3700 to 4200 K) at 81 to 92 K/ps, with its pressure corrected to DFT's, to 45% of their starting temperature, and then to 300 K in a few ps. VASP, in r²SCAN+rVV10 without spin, then relaxed each glass's atoms and volume at 0 K. Springs kept the hot anions from pairing. So fast a quench leaves more disorder than a real glass has, and the composition may really crystallise or unmix.", "cell": "Number 5 of 6. One cell's values scatter about the glass's.", "atoms_in_the_cell": {"Al": 20, "Hf": 5, "O": 66, "Si": 13}, "structure": {"method": "A learned potential's quench, last relaxed in r²SCAN+rVV10 by our DFT code.", "cubic_cell_side_angstrom": 10.881, "positions_angstrom": {"Al": [[7.81, 1.47, 0.85], [5.36, 1.38, 2.31], [1.87, 7.75, 10.52], [10.49, 5.82, 1.33], [4.41, 8.02, 6.09], [7.24, 4.81, 4.73], [1.08, 8.49, 2.05], [7.68, 7.61, 5.7], [3.77, 9.97, 0.89], [3.9, 5.65, 4.32], [10.58, 9.66, 9.93], [0.61, 1.7, 9.11], [5.08, 3.1, 4.94], [4.62, 9.93, 8.42], [6.93, 3.97, 1.35], [7.21, 1.03, 8.21], [1.69, 9.62, 7.9], [6.4, 6.33, 2.7], [1.64, 6.85, 6.21], [10.11, 0.02, 1.93]], "Hf": [[5.32, 1.09, 10.46], [6.9, 9.61, 2.86], [0.56, 3.97, 6.61], [3.49, 1.88, 7.81], [6.37, 6.14, 8.1]], "O": [[7.61, 4.84, 8.98], [0.52, 2.62, 5.24], [2.76, 4.51, 3.71], [7.62, 2.55, 7.57], [10.04, 9.94, 5.86], [6.48, 5.63, 0.78], [7.1, 6.66, 4.28], [10.67, 0.97, 3.22], [10.14, 2.68, 9.53], [1.64, 1.93, 10.51], [7.06, 7.41, 9.85], [2.91, 0.04, 7.98], [0.25, 9.12, 3.52], [10.44, 6.23, 3.01], [8.61, 10.18, 2.43], [10.71, 4.11, 0.92], [1.55, 2.57, 7.82], [2.37, 9.03, 0.76], [8.54, 0.94, 4.95], [5.92, 7.3, 6.47], [3.67, 8.72, 7.51], [6.81, 4.63, 2.94], [5.22, 4.81, 5.02], [4.0, 2.53, 9.76], [4.53, 5.32, 8.29], [4.54, 2.66, 3.29], [10.84, 9.71, 0.84], [0.38, 10.86, 8.75], [7.31, 5.01, 6.6], [3.11, 6.91, 9.74], [9.06, 6.41, 0.5], [1.25, 8.65, 6.26], [6.82, 2.88, 4.91], [1.41, 0.1, 5.07], [4.38, 10.17, 10.16], [8.04, 7.67, 7.56], [9.39, 7.25, 5.32], [9.74, 4.18, 7.39], [3.06, 3.53, 1.27], [5.88, 2.58, 0.97], [8.25, 3.31, 0.4], [2.11, 1.96, 3.26], [9.04, 4.67, 4.64], [2.47, 8.08, 3.12], [0.53, 5.71, 5.42], [4.02, 2.41, 6.08], [6.18, 0.61, 3.77], [6.28, 9.37, 8.55], [3.24, 6.78, 5.51], [8.91, 9.3, 9.6], [4.66, 8.87, 4.57], [4.02, 0.77, 1.31], [4.79, 9.15, 2.09], [5.35, 0.85, 8.26], [7.57, 9.33, 4.99], [9.64, 1.35, 0.77], [7.29, 1.11, 9.98], [6.49, 0.2, 1.29], [8.02, 10.71, 7.27], [0.85, 7.04, 0.89], [4.65, 6.69, 3.04], [7.1, 7.77, 1.75], [0.99, 8.56, 9.21], [7.82, 2.14, 2.57], [2.38, 4.44, 9.77], [1.9, 5.68, 7.58]], "Si": [[8.52, 10.44, 5.78], [0.92, 1.44, 4.21], [7.46, 1.67, 4.05], [3.03, 5.6, 8.83], [8.15, 4.04, 7.68], [2.7, 3.12, 10.64], [0.49, 9.61, 5.03], [7.54, 6.83, 0.42], [9.84, 2.97, 0.2], [7.69, 8.66, 8.8], [9.95, 5.98, 4.51], [3.03, 3.19, 2.85], [4.03, 8.24, 3.22]]}}, "density": {"method": "The volume that VASP's r²SCAN+rVV10 gave after the learned potential's quench.", "known_error": "It was 4% from the measured density (root mean square) in 45 oxide glasses and dense films.", "g_per_cm3": 3.68}, "thermal_conductivity": {"method": "Calculated by the harmonic theory of Allen and Feldman, in r²SCAN+rVV10 without spin, by our plane-wave PAW DFT code. That relaxed the cell's atoms again at its volume, to 0.003 eV/Å, and found its force constants by perturbation theory, at 500 eV and Γ. They were interpolated to 4×4×4 wavevectors, with the long-ranged forces of the Born charges. A mode's diffusivity sums its couplings to the others by the heat flux, and we gave that sum's delta function a Gaussian's standard deviation of 1.4 meV, which is four spacings of the lower half of the modes. The modes have Bose–Einstein statistics, and the structure is frozen at every temperature. Anharmonicity, the long free paths of sound waves, any electrons' heat and a film's interfaces are left out.", "known_error": "It usually reads low, and it failed its check on films. For about 55 bulk oxide glasses at room temperature, it gave a median 0.8 of the measured value, and 0.65 to 1.1 for eight in ten. About a quarter of those were measured as diffusivities, which we multiplied by our own heat capacities. For 19 oxide and nitride films the median was 0.8 too, but that range was 0.5 to 1.6, and it predicted the changes between one laboratory's films no better than assuming none. In–Zn and In–Ga–Zn oxides read 0.45 to 0.75, and no oxide of Hf or Zr could be checked. Other temperatures are nearly unchecked, and the cold values can be much lower still, as Si₃N₄'s was at 100 K.", "cautions": ["Some of these results are doubtful; see the notes after them."], "at_300_k_w_per_m_k": 0.953, "along_x_y_and_z_at_300_k_w_per_m_k": [0.884, 0.907, 1.07], "by_temperature_w_per_m_k": {"100 K": 0.422, "150 K": 0.62, "200 K": 0.767, "250 K": 0.874, "300 K": 0.953, "400 K": 1.06, "500 K": 1.12, "600 K": 1.16}, "notes_on_the_results": {"cautions": ["In this cell, some interpolated modes away from Γ are imaginary, and are left out."]}}, "dielectric_response": {"method": "Perturbation theory in r²SCAN+rVV10 by our DFT code, on a shifted 2×2×2 mesh, with the ions' part from the harmonic modes at Γ. One soft mode can dominate that part in a cell.", "known_error": "These weren't themselves checked against measurements. In 356 oxide cells both constants were a median 2% above those of a method in VASP, whose static constant erred by about 25% against measured oxides. That one was 1.6 to 1.8 times too high for five of nine films with much La or Zr, and only 0.4 to 0.6 of the four highest measured constants, those of Nb₂O₅, SrTa₂O₆, LaLuO₃ and a bismuth borate.", "electronic_dielectric_constant": 2.73, "static_dielectric_constant": 8.12, "mean_born_charges_e": {"Al": 2.78, "Hf": 4.28, "O": -1.81, "Si": 3.27}}, "run_times": ["r²SCAN+rVV10 relaxation, perturbation theory with a field and Allen–Feldman sums in our DFT code (104 atoms): 400 s on 16 vCPUs (AMD EPYC)."]}